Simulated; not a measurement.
{"title": "Selective deposition: binding and first reactions of thiophene on bare W(110)", "notation": "A star marks what is bound to the surface.", "series": [{"series": "Selective deposition: thiophene on each surface", "what_changes": "the surface"}, {"series": "Selective deposition: each inhibitor on bare W(110)", "what_changes": "the inhibitor"}], "method": {"slab": "The slab was cut from the bulk crystal, with 4 atomic layers. The lowest 2 are held at the bulk's places. For this record DFT relaxed all but the 32 held atoms of the slab's 64 (W₆₄), in a periodic cell of 10.95 by 10.95 Å at 109° (1.13 nm²) that is 25 Å high.", "dft": "Plane-wave PAW DFT, with a cutoff of 510 eV (around which the plane waves fade out), a 3×3 mesh of k-points centred on Γ, Gaussian smearing of 0.2 eV and a dipole correction. Each gas is one molecule in a box, at the same cutoff. Structures were converged on r²SCAN+rVV10's own forces, to 0.03 eV/Å unless a doubt says otherwise, by our optimiser, in which a learned potential only chooses the next point. Each energy is then a single point with a search for lower electronic states, magnetic ones included. The values in optB88-vdW, rev-vdW-DF2 and RPBE are such single points on r²SCAN+rVV10's structures, and not those methods' own minima or saddles. RPBE has no dispersion term, so can put a state that dispersion binds, as it does a large adsorbed molecule, far too high.", "search_for_poses": "Poses of the whole molecule were proposed by the learned potential PET-MAD-S 1.6.0 and another learned potential, from 240 starts and by brief heating. DFT relaxed 5 of the lowest. The bound state is the lowest that stayed whole, of those and of the reactions' own starts, and a lower one may exist.", "search_for_reactions": "The sorts of reaction were chosen by rule, from the molecule's groups and the face's sites. Each was searched with the potential PET-MAD (PET-MAD-S 1.6, learned from r²SCAN without spin), with D3(BJ) added, from many docked starts at a few sites of each kind and from the lowest poses, by climbing from half-made bonds and by driving them. DFT followed the likeliest paths of the likeliest sorts, going by their tops and by how firmly their products are held. A product is its own path's, and a lower one may lie at another site. A saddle has a negative curvature in DFT, and was followed down on both sides. No barrier was searched for between the gas, the bound state and a path's own start. A lower path, or another reaction altogether, may exist.", "warnings": "The optimiser's points go through the program's interface for dynamics, which can warn of a trajectory's energy whenever the search jumps to an unrelated structure. A real change of electronic state at a given structure shows against its single point, and is then listed as a doubt.", "states": "All of these are r²SCAN+rVV10's, unless a key names another method. An atom's number is its place in the cell, and a bonded neighbour is any atom within about 1.3 times the sum of the covalent radii, which at a saddle can be a mere contact. Energies count from the surface before the step, with any arriving gas far away. An imaginary wavenumber is from DFT's curvature along a direction that the optimiser's model gave, so its size is a lower limit. Where a molecule has no bound empty level, its LUMO is a state of its box. A d band's centre is taken from 10 eV below the Fermi level to 5 eV above. The dipole is the whole cell's, and is positive where its positive end is on top. Lists of vibrations hold the other atoms still, and so can give a smaller imaginary one. Positions are those of the molecule and the atoms that hold it, with the vacuum along +z."}, "known_errors": ["This method's transition states missed our check against measurements: r²SCAN+rVV10 put 18 of 19, mostly of small molecules on silicon and metals, lower against the gas than experiments do, and was off by 0.38 eV on average (76% of their mean size, or 3.7 decades in a rate at 250 °C), and rev-vdW-DF2 by 0.30 eV (59%). A second check judged r²SCAN+rVV10's mean errors by pass marks that we fixed beforehand. Its measurements are mostly of small molecules, and its desorptions mostly of weakly bound ones, near 200 K. The 55 free-energy barriers to desorption from metals were 22% off, mostly too high, which passes, but is no better than guessing one value for all (rev-vdW-DF2 was 30% off, mostly too low, and misses). Without Au and Ag r²SCAN+rVV10's error is 32%, which would miss. The 31 on bare oxides and graphite were 18% off, which passes (rev-vdW-DF2 was 29% off, and misses). The 20 prefactors of desorption were 1.5 decades off, mostly too high, which only just passes, but is no better than guessing one value for all. The 16 free-energy barriers to a first reaction on metals were 26% off, mostly too low, which misses (rev-vdW-DF2 was 26% off, mostly too low, and misses). The 14 free-energy barriers to a layer's decomposition on metals were 51% off, mostly too high, which misses, and is no better than guessing one value for all (rev-vdW-DF2 was 50% off, and misses). The worst was four times too high, in a perfect layer that left its fragments no free site, and 3 more layers gave no value. The 10 chances that a precursor reacts at a collision were 4.2 decades off, too high in 8, which misses, and is no better than guessing one value for all (rev-vdW-DF2 was 4.0 decades off, too high in 8, and misses). About half of those references are our estimates from the dose that saturates a face, whereas the calculation is for its best site. The 12 chances that H₂ or CH₄ reacts at a collision with a metal were 1.6 decades off, too high in 12, which passes (rev-vdW-DF2 was 1.0 decades off, too high in 10, and passes). The 43 full layers' densities were 27% off, which misses. On metals the outcome was right for 42 of 43 molecules that react on heating, and 18 of 27 that leave whole, which misses. Another 5 of its slowest cases hadn't ended. No rate was checked for a precursor of Mo, Ru or Hf, on a native oxide, or for any precursor on a layer.", "In r²SCAN+rVV10, 39 bound states moved by 0.02 eV on average (1% of the binding), and by 0.2 eV at most. The tops of 34 fastest reactions moved by 0.11 eV (11% of the barrier): four were lower by 0.1 to 0.5 eV, and three were higher, the worst by 0.8 and 1.2 eV. Once a slower reaction's top fell by 0.5 eV, which made it the fastest. Both searches share their potentials and their rules for sites, so they can miss the same path.", "Outside the rates, energies are electronic ones, extrapolated to no smearing, with no zero-point, thermal or entropy terms and no spin–orbit coupling. They hold for this slab and coverage, and the slab's size wasn't varied for this case.", "The face is one ideal slab, without steps, defects or impurities other than any that its description names, and it carries one such molecule in each cell.", "These are calculated steps on ideal slabs, and no forecast of whether or where a film grows, even where the methods agree. A rule that we built on such steps called 22 of 50 published cases of selective deposition rightly (44%), where always saying “no selectivity” gets 25."], "binding": {"value": {"quantity": "adsorption energy, which is negative where it binds. With its sign turned it's the barrier to desorption, if none lies in the way of adsorption", "eV": {"r²SCAN+rVV10": -3.07, "optB88-vdW": -2.54, "rev-vdW-DF2": -2.73, "RPBE": -1.32}, "agreement": "The slab's 3 methods with dispersion agree on the sign, and span 0.53 eV, or 17% of r²SCAN+rVV10's value. RPBE, without dispersion, has the same sign as r²SCAN+rVV10."}, "relaxed_poses_above_the_lowest_in_r²SCAN+rVV10_eV": "0.00 (it reacted), 0.13 (it reacted), 1.62, 1.64, 1.72. These are the relaxations' own energies, before any search for a lower magnetic state.", "held_by": "6 bonds between its C and the face's W and 1 bond between its S and the face's W", "shortest_distances_Å": {"its C to the face's W": 2.17, "its S to the face's W": 2.47}, "its_most_stretched_bond": "C–C, by 8%", "states": {"the surface alone": {"bonded_neighbours_Å": {"W50": "10 W at 2.68 to 3.16", "W55": "10 W at 2.68 to 3.16"}, "bader_charges_e": {"W50": -0.06, "W55": -0.06}, "work_function_eV": 4.99, "d_band_centres_from_the_fermi_level_eV": {"W50": -0.2, "W55": -0.2}, "dipole_e_Å": 0.06}, "the free molecule": {"bonded_neighbours_Å": {"C67": "H72 1.08, C66 1.37, S68 1.71", "S68": "C67 1.71, C69 1.71", "C69": "H73 1.08, C65 1.37, S68 1.71"}, "bader_charges_e": {"C67": -0.24, "S68": 0.26, "C69": -0.24}, "homo_lumo_gap_eV": {"r²SCAN+rVV10": 4.88}}, "the bound molecule": {"bonded_neighbours_Å": {"W50": "C69 2.17, C65 2.49, 10 W at 2.73 to 3.30", "W55": "C67 2.17, C66 2.49, 10 W at 2.73 to 3.30", "C67": "H72 1.08, C66 1.48, S68 1.81, W55 2.17", "S68": "C69 1.81, C67 1.81, W54 2.47", "C69": "H73 1.08, C65 1.48, S68 1.81, W50 2.17"}, "bader_charges_e": {"W50": 0.33, "W55": 0.33, "C67": -0.37, "S68": -0.04, "C69": -0.37, "sum over the atoms from the gas": -1.09}, "work_function_eV": 4.21, "dipole_e_Å": 0.54}}, "vibrations": {"method": "r²SCAN+rVV10, harmonic, with imaginary wavenumbers written as negative", "moving_atoms": "C4H4S", "zero_point_energy_less_the_reactants_eV": -0.03, "wavenumbers_per_cm": [3149, 3146, 3136, 3127, 1297, 1287, 1165, 1155, 1077, 984, 958, 905, 876, 801, 800, 732, 666, 592, 541, 525, 478, 389, 278, 241, 138, 117, 92]}, "positions_Å": "W50 2.69 7.69 12.74; W51 1.86 10.30 12.74; W54 5.52 7.72 12.69; W55 4.60 10.39 12.74; C65 2.31 9.08 14.76; C66 3.16 10.28 14.76; C67 4.60 10.00 14.87; S68 4.82 8.20 15.01; C69 3.06 7.81 14.87; H70 1.35 9.13 15.26; H71 2.79 11.17 15.26; H72 5.18 10.56 15.60; H73 2.72 7.08 15.59"}, "reactions": [{"sort": "scission of its C–S bond", "equation": "thiophene → C₄H₄S*, with its ring open", "reacting_bonds": {"where_the_path's_search_began": "with the molecule's C brought to a W atom bonded to ten W, and its S to a W atom bonded to ten W", "bonds_to_break": ["C67–S68"], "pairs_that_the_search_drew_together": ["C67–W58", "S68–W54"]}, "outcome": "One saddle was found on the path.", "doubts": ["Some of these results are doubtful; see the notes after them."], "values": [{"quantity": "barrier, from the bound molecule to the highest saddle", "eV": {"r²SCAN+rVV10": 0.08, "optB88-vdW": 0.07, "rev-vdW-DF2": 0.08, "RPBE": 0.08}, "agreement": "The slab's 3 methods with dispersion span 0.01 eV, about a value near zero."}, {"quantity": "energy of the highest saddle, from the reactants apart", "eV": {"r²SCAN+rVV10": -3.0, "optB88-vdW": -2.47, "rev-vdW-DF2": -2.65, "RPBE": -1.24}, "agreement": "The slab's 3 methods with dispersion agree on the sign, and span 0.53 eV, or 18% of r²SCAN+rVV10's value. RPBE, without dispersion, has the same sign as r²SCAN+rVV10."}, {"quantity": "reaction energy with all the products on the surface, from the reactants apart", "eV": {"r²SCAN+rVV10": -4.71, "optB88-vdW": -3.97, "rev-vdW-DF2": -4.19, "RPBE": -2.71}, "agreement": "The slab's 3 methods with dispersion agree on the sign, and span 0.74 eV, or 16% of r²SCAN+rVV10's value. RPBE, without dispersion, has the same sign as r²SCAN+rVV10."}], "notes": ["In the potential, 3 of the 19 paths that were found reached the product with no saddle."], "states": [{"state": "the path's start", "is": "a minimum", "energy_eV": -3.07, "lengths_Å": {"C67–S68": 1.81, "C67–W58": 2.16, "S68–W54": 2.47}, "bonded_neighbours_Å": {"W54": "S68 2.47, 10 W at 2.69 to 3.19", "W58": "C67 2.16, C66 2.50, 10 W at 2.73 to 3.31", "C67": "H72 1.08, C66 1.48, S68 1.81, W58 2.16", "S68": "C69 1.81, C67 1.81, W54 2.47"}, "bader_charges_e": {"W54": 0.15, "W58": 0.33, "C67": -0.38, "S68": -0.04, "sum over the atoms from the gas": -1.08}, "work_function_eV": 4.2, "dipole_e_Å": 0.55, "other_bonds_since_the_reactants": "W53–C65, W53–C69, W57–C65, W57–C66 and W58–C66 formed"}, {"state": "the saddle", "is": "a saddle", "energy_eV": -3.0, "lengths_Å": {"C67–S68": 1.85, "C67–W58": 2.17, "S68–W54": 2.48}, "imaginary_wavenumber_per_cm": 63, "bonded_neighbours_Å": {"W54": "S68 2.48, 10 W at 2.69 to 3.21", "W58": "C67 2.17, 10 W at 2.71 to 3.31, S68 2.82", "C67": "H72 1.09, C66 1.49, S68 1.85, W58 2.17", "S68": "C69 1.80, C67 1.85, W54 2.48, W58 2.82, W53 2.96"}, "bader_charges_e": {"W54": 0.12, "W58": 0.32, "C67": -0.38, "S68": -0.11, "sum over the atoms from the gas": -1.02}, "work_function_eV": 4.16, "dipole_e_Å": 0.57, "other_bonds_since_the_reactants": "W53–C65, W53–S68, W53–C69, W57–C65 and W57–C66 formed"}, {"state": "the path's end", "is": "a minimum", "energy_eV": -4.71, "lengths_Å": {"C67–S68": 3.04, "C67–W58": 2.19, "S68–W54": 2.39}, "bonded_neighbours_Å": {"W54": "S68 2.39, 10 W at 2.67 to 3.19", "W58": "C67 2.19, S68 2.47, 10 W at 2.72 to 3.22", "C67": "H72 1.15, C66 1.44, W58 2.19, W62 2.21, W57 2.27", "S68": "C69 1.80, W54 2.39, W58 2.47, W53 2.98"}, "bader_charges_e": {"W54": 0.2, "W58": 0.49, "C67": -0.72, "S68": -0.43, "sum over the atoms from the gas": -1.67}, "work_function_eV": 4.35, "dipole_e_Å": 0.45, "other_bonds_since_the_reactants": "W53–S68, W53–C69, W57–C65, W57–C66, W57–C67, W58–S68, W62–C67 and W62–H72 formed"}], "vibrations_at_its_top": {"method": "r²SCAN+rVV10, harmonic, with imaginary wavenumbers written as negative", "moving_atoms": "C4H4S", "zero_point_energy_less_the_reactants_eV": -0.05, "wavenumbers_per_cm": [3156, 3147, 3135, 3105, 1340, 1297, 1176, 1159, 1075, 982, 940, 909, 897, 801, 757, 720, 637, 580, 546, 528, 419, 387, 229, 216, 126, 102, -30]}, "positions_Å": {"the saddle": "W53 6.35 5.09 12.73; W54 5.47 7.78 12.68; W57 9.12 5.12 12.75; W58 8.26 7.80 12.75; C65 7.77 4.85 14.87; C66 8.82 5.84 14.90; C67 8.33 7.25 14.85; S68 6.49 7.15 14.85; C69 6.41 5.36 14.88; H70 7.96 3.85 15.26; H71 9.72 5.63 15.46; H72 8.68 7.92 15.63; H73 5.68 4.95 15.57", "the path's end": "W53 6.40 5.14 12.79; W54 5.42 7.78 12.65; W57 9.17 5.08 12.72; W58 8.23 7.79 12.78; W62 10.94 7.70 12.68; C65 7.96 5.02 14.99; C66 9.26 5.60 14.91; C67 9.59 6.79 14.17; S68 6.66 7.44 14.66; C69 6.67 5.66 14.90; H70 7.95 4.03 15.45; H71 10.04 5.09 15.48; H72 10.57 7.21 14.60; H73 5.92 5.32 15.61"}, "notes_on_the_results": {"doubts": ["At the saddle none of the step's own bonds is clearly forming or breaking: each is either well beyond a bond's length or little changed by the unstable mode, in which H71 moves most. So it's either a very loose saddle or that of another motion on the way, such as a group's turning. Values that rest on it are this path's, and a better path may lie lower."]}}, {"sort": "scission of one of its C–H bonds", "equation": "thiophene → C₄H₃S* + H*, by C–H scission", "reacting_bonds": {"where_the_path's_search_began": "at a C bonded to two C and one H, over one W atom", "bonds_to_break": ["C66–H71"], "pairs_that_the_search_drew_together": ["H71–W51", "C66–W51"]}, "outcome": "One saddle was found on the path.", "values": [{"quantity": "barrier, from the bound molecule to the highest saddle", "eV": {"r²SCAN+rVV10": 0.83, "optB88-vdW": 0.87, "rev-vdW-DF2": 0.8, "RPBE": 0.89}, "agreement": "The slab's 3 methods with dispersion span 0.07 eV, or 8% of r²SCAN+rVV10's value."}, {"quantity": "energy of the highest saddle, from the reactants apart", "eV": {"r²SCAN+rVV10": -2.24, "optB88-vdW": -1.67, "rev-vdW-DF2": -1.93, "RPBE": -0.43}, "agreement": "The slab's 3 methods with dispersion agree on the sign, and span 0.57 eV, or 25% of r²SCAN+rVV10's value. RPBE, without dispersion, has the same sign as r²SCAN+rVV10."}, {"quantity": "reaction energy with all the products on the surface, from the reactants apart", "eV": {"r²SCAN+rVV10": -3.32, "optB88-vdW": -2.64, "rev-vdW-DF2": -2.89, "RPBE": -1.4}, "agreement": "The slab's 3 methods with dispersion agree on the sign, and span 0.68 eV, or 20% of r²SCAN+rVV10's value. RPBE, without dispersion, has the same sign as r²SCAN+rVV10."}], "states": [{"state": "the saddle", "is": "a saddle", "energy_eV": -2.24, "lengths_Å": {"C66–H71": 1.56, "H71–W51": 1.83, "C66–W51": 2.13}, "imaginary_wavenumber_per_cm": 1191, "bonded_neighbours_Å": {"W51": "H71 1.83, C66 2.13, 10 W at 2.65 to 3.18", "C66": "C65 1.46, C67 1.50, W51 2.13, W50 2.36", "H71": "W51 1.83"}, "bader_charges_e": {"W51": 0.32, "C66": -0.44, "H71": -0.11, "sum over the atoms from the gas": -1.41}, "work_function_eV": 4.37, "dipole_e_Å": 0.44, "other_bonds_since_the_reactants": "W50–C65, W50–C66, W50–C69, W54–S68 and W55–C67 formed"}, {"state": "the path's end", "is": "a minimum", "energy_eV": -3.32, "lengths_Å": {"C66–H71": 2.6, "H71–W51": 2.02, "C66–W51": 2.12}, "bonded_neighbours_Å": {"W51": "H71 2.02, C66 2.12, 10 W at 2.69 to 3.22", "C66": "C65 1.48, C67 1.50, W51 2.12, W50 2.41, W55 2.47", "H71": "W63 1.87, W51 2.02, W62 2.09"}, "bader_charges_e": {"W51": 0.49, "C66": -0.57, "H71": -0.48, "sum over the atoms from the gas": -1.91}, "work_function_eV": 4.46, "dipole_e_Å": 0.38, "other_bonds_since_the_reactants": "W50–C65, W50–C66, W50–C69, W54–S68, W55–C66, W55–C67, W62–H71 and W63–H71 formed"}]}], "rates": {"about": "Rates are by transition-state theory, from each named method's energies on r²SCAN+rVV10's structures, with a value for each temperature. The spread is the range of the methods' logarithms. rev-vdW-DF2 and optB88-vdW are close kin, so their agreement shows little. Gases are ideal, with their translation, rigid rotation, symmetry number and spin. Calculated vibrations are r²SCAN+rVV10's harmonic ones, of the whole molecule and of the surface's light atoms that it engages. A small imaginary one counts as real, and any under 50 cm⁻¹ is raised to that. Estimated vibrations come from a rule of ours, which turns a gas's rigid motions into soft vibrations and is fitted to calculated ones, so their prefactors are only typical ones. On 919 calculated states, most of them outside that fit, it misses the free energy's thermal part by 12% on average (about 13-fold in a rate at 280 °C), and by far more with bulky ligands, so it's shifted to match a like calculated state where there is one. Every site is taken to cover 0.2 nm², to match the calculated one, to ignore its neighbours and to trap each molecule that strikes it while it's empty. Desorption follows from that by detailed balance. “At once” marks a constant over kT/h, about 10¹³ s⁻¹, where this theory fails and no spread is given. A reaction's rate is how fast an unreacted site is converted for good, if that were its only reaction. A product can fall back until its by-product leaves, or until a further step uses it up, which is assumed to take a second. Only the time that a site spends unreacted is counted, so a rate can exceed that step's. An H atom that splits off an arriving molecule on a metal is assumed not to return. The rate includes the wait for a molecule, so it can't exceed the collisions, and methods that all reach that limit may still differ on the barrier. Tunnelling, other conformers and a weakly bound molecule's free gliding are left out, so the spread isn't the whole error. These are single steps on an ideal face, and not rates of growth.", "celsius": [150, 250, 350, 450], "gas_pressure_Pa": 10, "log10_collisions_with_a_site_per_second": [4.4, 4.4, 4.4, 4.3], "the_whole_molecule": {"vibrations": "calculated", "entropy_of_adsorption_J_per_mol_K_at_250_C_and_1_bar": -191, "desorption": {"log10_prefactor_per_second_at_250_C": 18.2, "arrhenius_activation_energy_eV_at_250_C": {"r²SCAN+rVV10": 3.04, "rev-vdW-DF2": 2.69, "optB88-vdW": 2.51}, "log10_rate_constant_per_second": {"r²SCAN+rVV10": [-18.1, -11.1, -6.4, -3.1], "rev-vdW-DF2": [-13.9, -7.8, -3.6, -0.7], "optB88-vdW": [-11.7, -6.0, -2.1, 0.6], "spread": [6.4, 5.1, 4.3, 3.7]}}, "log10_share_of_sites_taken_if_it_did_not_react": {"r²SCAN+rVV10": [0.0, 0.0, 0.0, 0.0], "rev-vdW-DF2": [0.0, 0.0, 0.0, 0.0], "optB88-vdW": [0.0, 0.0, 0.0, 0.0], "spread": [0.0, 0.0, 0.0, 0.0]}}, "reactions": [{"equation": "thiophene → C₄H₄S*, with its ring open", "vibrations": "calculated", "over_its_transition_state_from_the_bound_molecule": {"log10_prefactor_per_second_at_250_C": 12.7, "arrhenius_activation_energy_eV_at_250_C": {"r²SCAN+rVV10": 0.07, "rev-vdW-DF2": 0.07, "optB88-vdW": 0.07}, "log10_rate_constant_per_second": {"r²SCAN+rVV10": [11.9, 12.0, 12.1, 12.2], "rev-vdW-DF2": [11.9, 12.0, 12.1, 12.2], "optB88-vdW": [11.9, 12.1, 12.2, 12.3], "spread": [0.0, 0.1, 0.1, 0.1]}}, "log10_reverse_rate_constant_per_second": {"r²SCAN+rVV10": [-7.8, -3.8, -1.1, 0.9], "rev-vdW-DF2": [-5.7, -2.1, 0.3, 2.1], "optB88-vdW": [-5.2, -1.7, 0.7, 2.4], "spread": [2.6, 2.1, 1.8, 1.5]}, "log10_chance_that_a_colliding_molecule_reacts_before_it_leaves": {"r²SCAN+rVV10": [0.0, 0.0, 0.0, 0.0], "rev-vdW-DF2": [0.0, 0.0, 0.0, 0.0], "optB88-vdW": [0.0, 0.0, 0.0, 0.0], "spread": [0.0, 0.0, 0.0, 0.0]}, "log10_rate_per_site_per_second_if_it_were_the_only_reaction": {"r²SCAN+rVV10": [4.4, 4.4, 4.4, 4.3], "rev-vdW-DF2": [4.4, 4.4, 4.4, 4.3], "optB88-vdW": [4.4, 4.4, 4.4, 4.3], "spread": [0.0, 0.0, 0.0, 0.0]}}, {"equation": "thiophene → C₄H₃S* + H*, by C–H scission", "note": "By r²SCAN+rVV10 at 250 °C its H could return within a second, so its rate holds only if that H is carried off.", "vibrations": "calculated and estimated", "over_its_transition_state_from_the_bound_molecule": {"log10_prefactor_per_second_at_250_C": 12.7, "log10_rate_constant_per_second": {"r²SCAN+rVV10": [3.5, 5.3, 6.5, 7.4], "rev-vdW-DF2": [3.9, 5.6, 6.8, 7.6], "optB88-vdW": [3.0, 4.9, 6.1, 7.1], "spread": [0.9, 0.7, 0.7, 0.5]}}, "log10_rate_per_site_per_second_if_it_were_the_only_reaction": {"r²SCAN+rVV10": [3.5, 4.3, 4.4, 4.3], "rev-vdW-DF2": [3.8, 4.4, 4.4, 4.3], "optB88-vdW": [3.0, 4.3, 4.4, 4.3], "spread": [0.8, 0.1, 0.0, 0.0]}}]}, "run_times": ["placing of the adsorbate's starts, by geometry alone: 3 s on 4 vCPUs (Intel Xeon).", "relaxations with a learned potential, and not DFT, 2 runs (73 atoms): 1 to 38 s each on one shared H100.", "anneals by molecular dynamics, and relaxations with a learned potential, and not DFT, 3 runs (73 atoms): 19 to 55 s each on one shared H100.", "search for poses with the learned potential PET-MAD-S 1.6.0 and D3 (73 atoms): 580 s on 16 vCPUs (Intel Xeon).", "r²SCAN+rVV10 relaxation, with the learned potential PET-MAD choosing the steps, 7 runs (64 to 73 atoms): 85 to 672 s each on 16 vCPUs (AMD EPYC, Intel Xeon).", "r²SCAN+rVV10 single point, with a search for lower electronic states, 9 runs (64 to 73 atoms): 447 to 1,150 s each on 16 vCPUs (AMD EPYC, Intel Xeon).", "r²SCAN+rVV10 relaxation of a molecule in the DFT code, with the learned potential PET-MAD choosing the steps (9 atoms): 22 s on 8 vCPUs (AMD EPYC).", "r²SCAN+rVV10 single point of a molecule in the DFT code, with a search for lower electronic states (9 atoms): 33 s on 8 vCPUs (AMD EPYC).", "search for the step's paths with the learned potential PET-MAD and D3(BJ), 2 runs (73 atoms): 1,606 to 1,935 s each on 16 vCPUs (AMD EPYC).", "r²SCAN+rVV10 search for saddles and their ends in the DFT code, with the learned potential PET-MAD choosing the steps, 2 runs (73 atoms): 2,728 to 5,890 s each on 32 vCPUs (Intel Xeon).", "rev-vdW-DF2 single point of a molecule in the DFT code, with a search for lower electronic states (9 atoms): 17 s on 8 vCPUs (AMD EPYC).", "optB88-vdW single point of a molecule in the DFT code, with a search for lower electronic states (9 atoms): 17 s on 8 vCPUs (AMD EPYC).", "RPBE single point of a molecule in the DFT code, with a search for lower electronic states (9 atoms): 9 s on 8 vCPUs (AMD EPYC).", "rev-vdW-DF2 single point, with a search for lower electronic states, 2 runs (64 to 73 atoms): 237 to 283 s each on 16 vCPUs (AMD EPYC).", "optB88-vdW single point, with a search for lower electronic states, 2 runs (64 to 73 atoms): 236 to 266 s each on 16 vCPUs (AMD EPYC).", "RPBE single point, with a search for lower electronic states, 2 runs (64 to 73 atoms): 229 to 410 s each on 16 vCPUs (AMD EPYC, Intel Xeon).", "rev-vdW-DF2 single points on 3 structures in the DFT code, with a search for lower electronic states, 2 runs (73 atoms): 766 to 894 s each on 16 vCPUs (AMD EPYC).", "optB88-vdW single points on 3 structures in the DFT code, with a search for lower electronic states, 2 runs (73 atoms): 2,029 to 2,441 s each on 16 vCPUs (Intel Xeon).", "RPBE single points on 3 structures in the DFT code, with a search for lower electronic states, 2 runs (73 atoms): 986 to 2,771 s each on 16 vCPUs (AMD EPYC, Intel Xeon).", "r²SCAN+rVV10 force constants by finite differences in the DFT code, 6 runs (73 atoms): 1,056 to 2,253 s each on 16 vCPUs (AMD EPYC, Intel Xeon).", "r²SCAN+rVV10 force constants by finite differences in the DFT code (9 atoms): 174 s on 8 vCPUs (AMD EPYC)."]}